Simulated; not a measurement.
{"formula": "Ba9Pb3N2", "space_group": "P-3m1", "property": "optical response and colour of a metal", "method": {"name": "r²SCAN", "program": "dft", "known_error": "In our tests on 21 metals, its reflectance near 633 nm missed the measured one by 4 percentage points in the median, but by 19 to 28 in copper, TiN and AuAl₂, and in an earlier test by 38 in VN."}, "notes": ["The spectrum is that of independent particles, without local fields or spin–orbit coupling. The free electrons' damping isn't calculated, but taken as 0.1 eV. The transitions between bands are smeared by 0.1 eV, and their lifetimes, which would smooth peaks and dips, are left out.", "A reflectance is a flat surface's at normal incidence, and the colour is that of its mirror reflection in daylight. They and ε are means over polarisations. The film is free-standing and has that mean ε, and the sunlight is AM1.5G. The sphere is far smaller than the wavelength, and a value for a range is a mean over photon energy. The dip is the lowest clear local minimum from 390 to 750 nm, and its place is only rough."], "caution": "Some of these results are doubtful; see the notes after them.", "values": {"unscreened_plasma_energy_of_free_electrons_eV": null, "polarisation_of_plasmon_and_onset": "none, as they are those of the mean ε", "lowest_plasmon_eV": null, "interband_onset_eV": null, "reflectance_percent": {"450 nm": 43, "550 nm": 47, "633 nm": 46, "650 nm": 44}, "permittivity_at_633_nm": {"ε1": 12, "ε2": 17}, "dip_in_reflectance": {"wavelength_nm": 480, "reflectance_percent": 39}, "interband_ε2": {"0.5 eV": 12, "0.75 eV": 12, "1 eV": 12, "1.25 eV": 11, "1.5 eV": 11, "2 eV": 19, "3 eV": 12, "5 eV": 4.0}, "colour_CIELAB": {"L*": 74, "a*": 3, "b*": 5, "C*": 6}, "sunlight_absorbed_by_an_opaque_piece_percent": 58, "daylight_through_a_10_nm_film_percent": 30, "width_of_hyperbolic_range_eV": 0.0, "absorption_of_a_small_sphere_in_water_um2_per_um3": {"400 to 700 nm": 16, "700 to 1350 nm": 4.5}, "mean_interband_ε2_from_800_to_2500_nm": 11}, "structure": {"cell": {"a": 7.877, "c": 9.708}, "sites": [["Ba", "3e", 0.5, 0, 0], ["Ba", "6i", 0.1754, 0.8246, 0.3218], ["Pb", "1a", 0, 0, 0], ["Pb", "2d", "1/3", "2/3", 0.6652], ["N", "2d", "1/3", "2/3", 0.1824]], "relaxed_in": "r²SCAN", "starting_structure": "a calculated one from the Alexandria database"}, "ground_state": {"method": "r²SCAN", "program": "dft", "energy_above_hull_meV_per_atom": 0, "magnetic_order": "none"}, "notes_on_the_results": {"notes": ["In this method it is a semimetal, whose few free carriers depend on how the Fermi level is smeared. Their plasma energy comes out about 0.9 eV (0.8 across c and 0.9 along c), which is too rough to count as a value, and the plasmon gets none either.", "Up to 8 eV, the mean ε₂ of the transitions between bands has a local peak of 21 at 2.1 eV. It is already over 1 at 0.3 eV, the lowest energy that is looked at, so no onset is given.", "At 633 nm, depending on the polarisation, it reflects 47% across c and 45% along c, a contrast of 2 points.", "The absorption of a small sphere of it in water has no strong, clear peak between 0.5 and 5 eV, but rises to 128 μm² per μm³ by 5 eV. The sphere's plasmon needs ε₁ near −3.5 and a small ε₂.", "The remaining notes are on the crystal's structure and ground state.", "Spin–orbit coupling takes the ground state's density of states at the Fermi level from 0.22 to 0.27 per eV per atom."]}, "run_times": {"this_property": ["r²SCAN single point with independent-particle optics (14 atoms, 144 k-points, 254 bands, k·p interpolation between the k-points): 3.8 min on 4 vCPUs (Intel Xeon)."]}}